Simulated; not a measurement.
{"material": "amorphous Ta₆₁Bi₃₉ oxide", "nominal_atomic_percent": {"Bi": 12.54, "O": 67.85, "Ta": 19.61}, "how_its_cells_were_made": "The learned potential PET-MAD-S 1.6 cooled 6 melts of about 100 atoms (starting temperature 4300 to 4400 K) at 96 to 98 K/ps, with its pressure corrected to DFT's, to 45% of their starting temperature, and then to 300 K in a few ps. VASP, in r²SCAN+rVV10 without spin, then relaxed each glass's atoms and volume at 0 K. Springs kept the hot anions from pairing. So fast a quench leaves more disorder than a real glass has, and the composition may really crystallise or unmix.", "cells": 6, "density": {"method": "The volume that VASP's r²SCAN+rVV10 gave after the learned potential's quench.", "known_error": "It was 4% from the measured density (root mean square) in 45 oxide glasses and dense films.", "g_per_cm3": 8.22}, "thermal_conductivity": {"method": "Calculated by the harmonic theory of Allen and Feldman, in r²SCAN+rVV10 without spin, by our plane-wave PAW DFT code. That relaxed each cell's atoms again at its volume, to 0.003 eV/Å, and found its force constants by perturbation theory, at 500 eV and Γ. They were interpolated to 4×4×4 wavevectors, with the long-ranged forces of the Born charges. A mode's diffusivity sums its couplings to the others by the heat flux, and we gave that sum's delta function a Gaussian's standard deviation of 0.98 to 1 meV, which is four spacings of the lower half of the modes. The modes have Bose–Einstein statistics, and the structure is frozen at every temperature. Anharmonicity, the long free paths of sound waves, any electrons' heat and a film's interfaces are left out.", "known_error": "It usually reads low, and it failed its check on films. For about 55 bulk oxide glasses at room temperature, it gave a median 0.8 of the measured value, and 0.65 to 1.1 for eight in ten. About a quarter of those were measured as diffusivities, which we multiplied by our own heat capacities. For 19 oxide and nitride films the median was 0.8 too, but that range was 0.5 to 1.6, and it predicted the changes between one laboratory's films no better than assuming none. In–Zn and In–Ga–Zn oxides read 0.45 to 0.75, and no oxide of Hf or Zr could be checked. Other temperatures are nearly unchecked, and the cold values can be much lower still, as Si₃N₄'s was at 100 K.", "numerical_tests": "In tests on three to fourteen oxide cells each, other k-points, a higher cutoff or HSE06 moved the value at 300 K by under 2%. Twice the atoms moved Al₂O₃'s by 2%, and SiO₂'s by −1 ± 8%. VASP's force constants, with our own sum, agreed within 3% in two cells.", "cautions": ["Some of these results are doubtful; see the notes after them."], "at_300_k_w_per_m_k": 0.603, "its_standard_error_over_the_cells": 0.01, "by_cell_at_300_k_w_per_m_k": {"1": 0.641, "2": 0.562, "3": 0.629, "4": 0.632, "5": 0.57, "6": 0.584}, "thermal_diffusivity_at_300_k_mm2_per_s": 0.277, "by_temperature_w_per_m_k": {"100 K": 0.313, "150 K": 0.42, "200 K": 0.5, "250 K": 0.56, "300 K": 0.603, "400 K": 0.659, "500 K": 0.69, "600 K": 0.71}, "notes_on_the_results": {"cautions": ["In cell 6, some interpolated modes away from Γ are imaginary, and are left out."]}}, "minimum_thermal_conductivity": {"method": "Cahill and Pohl's formula, for comparison, with the speeds of sound from Voigt's averages of VASP's r²SCAN+rVV10 elastic constants. For those a learned potential proposed how the ions follow a strain.", "known_error": "For about 75 oxides and nitrides, the value at 300 K was a median 1.0 times the measured one, and 0.7 to 1.6 for eight in ten. Such cells' Young's moduli average about a fifth under the measured ones, so the speeds are probably a tenth low.", "longitudinal_and_transverse_speeds_km_per_s": [3.39, 1.84], "at_300_k_w_per_m_k": 0.63, "at_high_temperature_w_per_m_k": 0.66}, "thermodynamics": {"method": "Our harmonic sums over the same r²SCAN+rVV10 modes of our DFT code, at constant volume.", "known_error": "They weren't checked against measurements. They leave out anharmonicity, expansion, the glass transition and the configurational entropy.", "heat_capacity_j_per_g_k": {"100 K": 0.128, "150 K": 0.177, "200 K": 0.216, "250 K": 0.244, "300 K": 0.265, "400 K": 0.292, "500 K": 0.308, "600 K": 0.318}, "vibrational_entropy_at_300_k_j_per_k_and_mole_of_atoms": 23.3, "zero_point_energy_mev_per_atom": 64.3}, "vibrations": {"method": "Our sums over the same harmonic r²SCAN+rVV10 modes and Allen–Feldman diffusivities of our DFT code, with the cells pooled. A participation ratio is 1 where all atoms share a mode's energy equally.", "known_error": "They weren't checked against measurements. In four cells of various glasses, VASP's wavenumbers agreed within about 5 cm⁻¹ (root mean square). So small a cell describes the lowest band poorly, and overstates a localised mode's participation ratio.", "columns": ["per cent of the modes", "their mean diffusivity in mm²/s", "per cent of the conductivity at 300 K", "their mean participation ratio at Γ", "per cent of the infrared intensity at Γ, by the Born charges of every cell"], "by_wavenumber_per_cm": {"0 to 50": [4.8, 0.466, 10.5, 0.19, 0.4], "50 to 100": [11.5, 0.312, 16.6, 0.23, 1.6], "100 to 150": [9.8, 0.264, 11.8, 0.31, 2.8], "150 to 200": [8.9, 0.236, 9.3, 0.35, 3.8], "200 to 250": [8.0, 0.241, 8.2, 0.35, 6.4], "250 to 300": [7.2, 0.269, 7.9, 0.34, 11.3], "300 to 350": [6.5, 0.301, 7.5, 0.34, 8.6], "350 to 400": [6.2, 0.274, 6.1, 0.3, 7.8], "400 to 450": [6.3, 0.243, 5.1, 0.27, 7.7], "450 to 500": [5.2, 0.231, 3.7, 0.22, 6.9], "500 to 550": [4.2, 0.223, 2.6, 0.18, 7.0], "550 to 600": [4.2, 0.236, 2.5, 0.2, 10.0], "600 to 650": [4.2, 0.26, 2.5, 0.2, 6.9], "650 to 700": [3.8, 0.293, 2.3, 0.22, 8.5], "700 to 750": [2.2, 0.32, 1.3, 0.19, 4.3], "750 to 800": [1.7, 0.347, 1.0, 0.17, 2.2], "800 to 850": [2.1, 0.209, 0.6, 0.17, 1.5], "850 to 900": [2.2, 0.111, 0.3, 0.11, 1.5], "900 to 950": [1.1, 0.067, 0.1, 0.08, 0.7], "950 to 1000": [0.2, 0.028, 0.0, 0.04, 0.1]}}, "dielectric_response": {"method": "Perturbation theory in r²SCAN+rVV10 by our DFT code, on a shifted 2×2×2 mesh, with the ions' part from the harmonic modes at Γ. One soft mode can dominate that part in a cell, so these are medians over every cell.", "known_error": "These weren't themselves checked against measurements. In 356 oxide cells both constants were a median 2% above those of a method in VASP, whose static constant erred by about 25% against measured oxides. That one was 1.6 to 1.8 times too high for five of nine films with much La or Zr, and only 0.4 to 0.6 of the four highest measured constants, those of Nb₂O₅, SrTa₂O₆, LaLuO₃ and a bismuth borate.", "electronic_dielectric_constant": 4.69, "static_dielectric_constant": 27.5, "mean_born_charges_e": {"Bi": 4.39, "O": -2.58, "Ta": 6.14}}, "run_times": ["r²SCAN+rVV10 relaxation, perturbation theory with a field and Allen–Feldman sums in our DFT code, 6 runs (99 to 100 atoms): 631 to 892 s each on 16 vCPUs (AMD EPYC, Intel Xeon)."]}